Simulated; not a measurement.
{"formula": "FeCo3Al4", "space_group": "P4/mmm", "property": "vacancy", "of": {"defect": "Fe vacancy", "charge": 0}, "method": {"name": "r²SCAN supercell, relaxed in a fixed cell", "program": "dft", "known_error": "In 25 pure metals the vacancy's energy was 0.3 eV from the measured one on average and up to 1.1 eV off; no alloy or metallic compound was checked, and of magnetic compounds only two oxides, whose O vacancies were 0.3 and 0.9 eV too high."}, "notes": ["It is in an antiferromagnetic supercell of 80 atoms that repeats every 8.8 Å.", "In the compound the chemical potential of Fe is at most its element's, and wherever it is lower, the vacancy costs less by as much.", "The remaining notes are on the crystal's structure and ground state.", "r²SCAN puts the magnetic metals Cr, Fe and Co too low in energy beside many of their compounds, so one that has been made can seem unstable, most of all where that element is among its competing phases.", "r²SCAN can give a metal moments that are too large, or that the real one lacks, and can choose the wrong order."], "structure": {"cell": {"a": 2.796, "c": 11.934}, "sites": [["Fe", "1a", 0, 0, 0], ["Co", "1b", 0, 0, 0.5], ["Co", "2g", 0, 0, 0.2575], ["Al", "2h", 0.5, 0.5, 0.1355], ["Al", "2h", 0.5, 0.5, 0.3783]], "relaxed_in": "r²SCAN", "starting_structure": "a calculated one from the Alexandria database"}, "values": {"formation_energy_with_its_atom_put_in_its_element_eV": 0.9, "the_same_with_no_atom_moved_eV": 1.02, "element_as": "ferromagnetic bcc Fe (space group Im-3m)", "change_of_net_moment_muB": 2.0}, "ground_state": {"method": "r²SCAN", "program": "dft", "energy_above_hull_meV_per_atom": 9, "magnetic_order": "antiferromagnetic"}, "notes_on_the_results": {"notes": ["Relaxing moves the nearest atoms: 8 Al by 0.05 Å inwards; 4 Fe by 0.05 Å outwards.", "A learned potential (PET-OMat) gave DFT its first guess, and found no other low minimum by pushing the atoms around this vacancy."]}, "run_times": {"this_property": ["The learned potential PET-OMat, relaxations of a supercell with a vacancy (79 atoms, 1 defect position): 34 s on 16 vCPUs (Intel Xeon).", "r²SCAN relaxation in a fixed cell, 2 runs (3×3×3 k-mesh, spin-polarised): 49 s (79 atoms, 5 steps) and 76 s (80 atoms, 4 steps) on 16 vCPUs (Intel Xeon).", "r²SCAN single point, 3 runs (spin-polarised): from 22 s (16 atoms, 750 k-points) to 4.1 min (79 atoms, 150 k-points) on 16 vCPUs (Intel Xeon), summing to 5.3 min.", "r²SCAN single point (16 atoms, 135 k-points, spin-polarised): 19 s on 4 vCPUs (Intel Xeon).", "Together these used 2.1 vCPU-hours.", "Its runs, timed or not, include those on the perfect crystal, but not any shared ones behind its element's energy."]}}